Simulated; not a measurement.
{"subject": "Diffusion of one Os adatom on bare Ge(100), with buckled dimers (p(2×2))", "series": ["Adatoms on bare Ge(100), with buckled dimers (p(2×2)), in which the adatom changes", "Os adatoms on bare faces of compounds and semiconductors, in which the substrate changes"], "substrate": "The cell has Ge₅₆H₁₆ and one adatom, in 11.31 × 11.31 Å at 90°, and is 25.2 Å high. The slab was cut from the bulk crystal, with 7 atomic layers and an H-capped back. The lowest 2 layers and their H are held. Its lattice constants are r²SCAN+rVV10's. The p(2×2) buckling stands in for the real face's closely related c(4×2). The clean slab was relaxed in each semilocal method, also from one random shake, after which it distorted by up to 0.13 Å in PBEsol (which lowers the cell by 0.02 eV). Each method keeps its own lowest structure, and the others' began from r²SCAN+rVV10's.", "method": {"r²SCAN+rVV10": "Plane-wave PAW in the DFT code, with a cutoff of 570 eV (the middle of a smooth one), 2 × 2 k-points shifted off Γ, Gaussian smearing of 0.01 eV extrapolated to zero, and a dipole correction. Spin is collinear, with a free moment. Each site and saddle is converged to 0.03 eV/Å on DFT's own forces, and each saddle's DFT curvature along its path is negative or nearly zero, unless a doubt says otherwise. Forces had an SCF tolerance of 1e-6 eV an atom, which is looser than the default. Each energy had the default, and the program's search for lower electronic states.", "rev-vdW-DF2": "Converged in the same way in the same cell, with a cutoff of 510 eV. Its points began at r²SCAN+rVV10's, and it had no search of its own for other sites or paths.", "PBEsol": "Converged in the same way in the same cell, with a cutoff of 510 eV. Its points began at r²SCAN+rVV10's, and it had no search of its own for other sites or paths.", "HSE06+D3(BJ)": "Single points on r²SCAN+rVV10's structures, at 510 eV, with the search for lower electronic states. D3 has its published weights, under which its coefficients can jump along a path, so the barriers are HSE06's without it. Only each route's highest saddle was repeated.", "search": "The learned potential PET-MAD-S v1.6.0, corrected to this case's 500 r²SCAN+rVV10 points, proposed the structures. From 19 unlike places it found 14 sites and traced 39 paths between sites. Exchange with the surface's atoms isn't covered. Every energy here is DFT's, but which sites a saddle joins, and the stability of each point in other directions, rest on that corrected potential. Further rounds let routes stop at minima beneath the surface that lie above the lowest site, but DFT converged no lower route, so the sites and routes are the earlier rounds'.", "left_out": "The energies have no zero-point or thermal part, and no spin–orbit coupling. The cell is neutral, and the surface has no defects but those named."}, "known_errors": ["Against 87 measured barriers on flat faces, mostly of metals, r²SCAN+rVV10's median error is 26% (0.08 eV), more often too high than too low, which misses our mark of 20%. Between cases that share an adatom or a substrate and differ by over 0.1 eV, it has the right order in 169 of 186 pairs, with a mean error of 47% of the mean difference. The measurements have errors too, and those of different laboratories sometimes differ severalfold. Only 9 of them aren't on metals (Ge(001), Si(001), TiO2(110), graphene), and there the median error is 31% (0.09 eV), or 26% in PBEsol.", "Against 26 measured adsorption energies of metal atoms, nearly all on metals, r²SCAN+rVV10's median error is 26% (0.53 eV; always guessing the measured median gives 15%), and it binds too strongly in 21. That misses our mark of 10%.", "A harder search from other starts, begun on another potential, was made for 19 random cases of this sort (4 slower ones, on the less symmetric faces above all, had not ended, and may do worse). It changed 1 of 18 barriers by over 0.03 eV (+0.12 eV), and 3 more had a value in only one of the searches. Rearranged structures are only met by chance, and it met one over 0.1 eV below the usual search's lowest in 4 of those cases. In one its lowest site was 0.1 eV (3%) lower.", "Thicker or wider slabs of this sort weren't tried with an adatom."], "meanings": "An adsorption energy is from the clean slab and the free atom, and is negative where the atom binds. A barrier for hopping is the highest saddle on the lowest route that was found from the adatom's lowest site to a copy of it, less that site's energy. A structure counts as rearranged, and not as a site, if an atom of the slab has left its place, or if the adatom lies over 2 Å below where it would touch the slab from above (by covalent radii).", "doubts": ["Some of these results are doubtful; see the notes after them."], "energies_eV": {"barrier for hopping, in any other direction": {"r²SCAN+rVV10": 2.067, "rev-vdW-DF2": 2.194, "HSE06": 1.982}, "adsorption energy": {"r²SCAN+rVV10": -6.176, "rev-vdW-DF2": -6.578, "HSE06+D3(BJ)": -5.678}, "adsorption energy in the rearranged structure": {"r²SCAN+rVV10": -7.43}}, "not_found": ["rev-vdW-DF2 lacks a value where it didn't converge on such a point near the leading method's.", "PBEsol lacks a value where a point relaxed away to another place.", "The barrier for hopping in the easiest direction isn't given in r²SCAN+rVV10, as an earlier round of the search had converged a lower route, and which is right wasn't settled.", "The barrier for hopping in the easiest direction isn't given in HSE06, as an earlier round of the search had converged a lower route, and which is right wasn't settled."], "agreement_between_methods": ["The adsorption energy spans 0.900 eV among these 3 methods, or 15% of their mean size.", "They agree on the sign of each energy that more than one of them gives."], "routes_in_r²SCAN+rVV10": {"barrier for hopping, in any other direction": "The route runs across the dimer rows. On the corrected potential the route has 10 moves, of 1.3, 1.3, 2.1, 0.2, 0.3, 0.3, 2.0, 1.3, 1.3 and 0.2 Å, and advances by (-5.7, 5.7) Å. A move of under 0.3 Å is the surface's own rearrangement, such as a dimer's flip."}, "sites_and_saddles_in_r²SCAN+rVV10": {"lowest site": {"nearest_neighbours_A": "1 Ge at 2.35, 1 Ge at 2.36, 1 Ge at 2.37, 1 Ge at 2.46, 1 Ge at 2.48, 1 Ge at 2.80, 1 Ge at 2.81", "height_over_the_clean_slab's_outermost_atom_A": -0.77, "most_displaced_atom_of_the_slab": "Ge, by 0.65 Å", "adatom's_Bader_charge_e": -0.67, "adatom's_Hirshfeld_moment_muB": 0.0, "highest_filled_and_lowest_empty_level_at_the_sampled_k_points_from_the_vacuum_eV": {"r²SCAN+rVV10": [-4.98, -4.26], "HSE06+D3(BJ)": [-5.05, -4.01]}, "atoms_around_the_adatom_A": "Os 0.00 0.00 0.00; Ge 2.17 0.86 0.28; Ge -2.26 -0.55 0.41; Ge 1.28 -1.91 -0.56; Ge -0.06 0.27 -2.45; Ge -1.25 1.87 -1.03; Ge -0.45 -2.54 1.09; Ge 0.26 2.66 0.87"}, "saddle of the hop in the easiest direction, whose barrier isn't given": {"nearest_neighbours_A": "1 Ge at 2.28, 1 Ge at 2.33, 1 Ge at 2.36, 1 Ge at 2.47", "height_over_the_clean_slab's_outermost_atom_A": 0.11, "most_displaced_atom_of_the_slab": "Ge, by 1.16 Å, with its neighbours 1 Os at 2.28 Å", "adatom's_Bader_charge_e": -0.57, "adatom's_Hirshfeld_moment_muB": 0.09, "cell's_moment_muB": 1.0, "highest_filled_and_lowest_empty_level_at_the_sampled_k_points_from_the_vacuum_eV": {"HSE06+D3(BJ)": [-4.78, -4.54]}, "adatom's_rough_share_of_the_motion_along_the_path": 0.0, "atoms_around_the_adatom_A": "Os 0.00 0.00 0.00; Ge -2.22 -0.26 0.46; Ge -0.23 1.08 -2.05; Ge 0.55 -2.18 -0.70; Ge 1.71 1.76 -0.27; Ge 2.63 -1.40 -1.75; Ge 1.26 -0.19 -3.44; Ge 3.69 0.10 -0.04; Ge -3.07 -1.50 -1.66"}, "saddle of the hop in another direction": {"energy_over_the_lowest_site_eV": 2.067, "nearest_neighbours_A": "1 Ge at 2.29, 1 Ge at 2.36, 1 Ge at 2.37", "height_over_the_clean_slab's_outermost_atom_A": 0.4, "most_displaced_atom_of_the_slab": "Ge, by 0.76 Å", "adatom's_Bader_charge_e": -0.4, "adatom's_Hirshfeld_moment_muB": 1.27, "cell's_moment_muB": 2.0, "highest_filled_and_lowest_empty_level_at_the_sampled_k_points_from_the_vacuum_eV": {"r²SCAN+rVV10": [-4.89, -4.53], "HSE06+D3(BJ)": [-4.93, -4.31]}, "adatom's_rough_share_of_the_motion_along_the_path": 0.58, "atoms_around_the_adatom_A": "Os 0.00 0.00 0.00; Ge -0.49 0.30 -2.21; Ge 1.70 1.61 -0.35; Ge -1.02 -2.08 -0.51; Ge 2.90 -0.53 -1.06; Ge 0.88 -1.20 -3.58; Ge 2.08 -2.67 -1.92; Ge 0.62 -3.97 -0.29"}, "other site 1": {"energy_over_the_lowest_site_eV": 0.813, "nearest_neighbours_A": "1 Ge at 2.29, 1 Ge at 2.32, 1 Ge at 2.36, 1 Ge at 2.49", "height_over_the_clean_slab's_outermost_atom_A": 0.07, "most_displaced_atom_of_the_slab": "Ge, by 1.13 Å, with its neighbours 1 Os at 2.29 Å", "adatom's_Bader_charge_e": -0.57, "adatom's_Hirshfeld_moment_muB": 0.0, "highest_filled_and_lowest_empty_level_at_the_sampled_k_points_from_the_vacuum_eV": {"r²SCAN+rVV10": [-5.02, -4.65]}, "atoms_around_the_adatom_A": "Os 0.00 0.00 0.00; Ge 0.35 2.22 0.46; Ge -1.05 0.27 -2.06; Ge 2.18 -0.59 -0.67; Ge -1.76 -1.71 -0.39; Ge 1.41 -2.68 -1.70; Ge 0.24 -1.27 -3.40; Ge -0.13 -3.70 0.01; Ge 1.56 3.11 -1.63"}, "other site 2": {"energy_over_the_lowest_site_eV": 0.962, "nearest_neighbours_A": "1 Ge at 2.29, 1 Ge at 2.32, 1 Ge at 2.36, 1 Ge at 2.46", "height_over_the_clean_slab's_outermost_atom_A": 0.08, "most_displaced_atom_of_the_slab": "Ge, by 1.15 Å, with its neighbours 1 Os at 2.29 Å", "adatom's_Bader_charge_e": -0.58, "adatom's_Hirshfeld_moment_muB": 0.0, "highest_filled_and_lowest_empty_level_at_the_sampled_k_points_from_the_vacuum_eV": {"r²SCAN+rVV10": [-4.98, -4.56]}, "atoms_around_the_adatom_A": "Os 0.00 0.00 0.00; Ge 2.22 0.30 0.49; Ge 0.29 -1.06 -2.05; Ge -0.60 2.18 -0.67; Ge -1.77 -1.67 -0.38; Ge -2.68 1.39 -1.71; Ge -1.28 0.19 -3.40; Ge -3.79 -0.12 -0.03; Ge 3.08 1.50 -1.63"}, "rearranged structure": {"energy_over_the_lowest_site_eV": -1.255, "place": "beneath the surface", "nearest_neighbours_A": "1 Ge at 2.33, 2 Ge at 2.63, 2 Ge at 2.66, 2 Ge at 2.70, 1 Ge at 2.77, 1 Ge at 2.78", "height_over_the_clean_slab's_outermost_atom_A": -2.16, "most_displaced_atom_of_the_slab": "Ge, by 1.16 Å, with its neighbours 2 Ge at 2.49, 1 Ge at 2.66, 1 Os at 2.78 Å", "adatom's_Bader_charge_e": -0.59, "adatom's_Hirshfeld_moment_muB": 0.0, "highest_filled_and_lowest_empty_level_at_the_sampled_k_points_from_the_vacuum_eV": {"r²SCAN+rVV10": [-4.74, -4.53]}, "atoms_around_the_adatom_A": "Os 0.00 0.00 0.00; Ge 0.00 0.00 -2.33; Ge 1.83 1.83 -0.44; Ge -1.83 -1.83 -0.44; Ge -0.31 2.56 0.65; Ge -2.56 0.30 0.66; Ge 0.29 -2.59 0.69; Ge 2.59 -0.28 0.69; Ge 0.93 -0.93 2.43; Ge -0.95 0.95 2.44"}}, "clean_surface": {"band_edges_on_a_Γ_centred_2x2_mesh_from_the_vacuum_eV": {"r²SCAN+rVV10": [-4.95, -4.65], "HSE06+D3(BJ)": [-5.05, -4.41]}, "the_same_at_the_k_points_of_the_adatom's_runs,_which_can_miss_the_edges": {"r²SCAN+rVV10": [-5.0, -4.58], "HSE06+D3(BJ)": [-5.1, -4.34]}}, "free_atom": {"moment_muB": {"r²SCAN+rVV10": 4.0, "rev-vdW-DF2": 4.0, "PBEsol": 4.0, "HSE06+D3(BJ)": 4.0}}, "notes_on_the_results": {"doubts": ["The search met a structure in which the atom has gone beneath the surface, or displaced or reacted with its atoms, and which is 1.25 eV lower in r²SCAN+rVV10. So any barriers are those of a metastable adatom, and the barrier to that structure, which wasn't calculated, may be lower.", "In r²SCAN+rVV10 a path between sites that is lower than the hop leads down into a rearranged structure, on the corrected potential. It wasn't counted as a hop, so the atom may well sink or react before it hops, and no rates are given.", "At the lowest site the atom lies within the top layers, with six or more of their atoms around it, so it is no ordinary adatom.", "At the saddle of the hop in the easiest direction an atom far from the adatom has moved by 0.8 Å, so its energy probably depends on the cell's size.", "At the other site 2 an atom far from the adatom has moved by 1.0 Å, so its energy probably depends on the cell's size.", "In r²SCAN+rVV10 the saddle of the hop in the easiest direction has partly filled or nearly touching levels, so the energy and moment there may depend on the cell and the k-mesh, and no polaron was sought.", "In r²SCAN+rVV10, rev-vdW-DF2, PBEsol and HSE06+D3(BJ) the spin differs between a site and its saddle. The barrier assumes that it changes freely, and a crossing of the two states elsewhere on the path could lie higher."]}, "run_times": ["r²SCAN+rVV10 relaxation of a clean slab (72 atoms): 146 s on 16 vCPUs (AMD EPYC).", "search for sites and paths on the learned potential PET-MAD-S v1.6.0 (73 atoms): 498 s on 8 vCPUs (AMD EPYC).", "r²SCAN+rVV10 single points that steer the search in the DFT code, 80 runs (73 atoms): 15 to 38 s each on one H100.", "search for sites and paths on the learned potential PET-MAD-S v1.6.0, corrected to the DFT points so far, 4 runs (73 atoms): 813 to 7,462 s each on 8 vCPUs (AMD EPYC, Intel Xeon).", "r²SCAN+rVV10 points that settle a minimum, and its search for lower states, in the DFT code, 12 runs (73 atoms): 48 to 93 s each on one H100.", "r²SCAN+rVV10 points that settle a saddle, and its search for lower states, in the DFT code, 37 runs (73 atoms): 35 to 225 s each on one H100.", "search for sites and paths on the learned potential PET-MAD-S v1.6.0, corrected to the DFT points so far, 11 runs (73 atoms): 1,226 to 19,903 s each on 16 vCPUs (AMD EPYC, Intel Xeon).", "r²SCAN+rVV10 single point of a clean slab, with the search for lower states, in the DFT code (72 atoms): 189 s on 16 vCPUs (AMD EPYC).", "r²SCAN+rVV10 states of a free atom in the DFT code (1 atoms): 363 s on 8 vCPUs (AMD EPYC).", "r²SCAN+rVV10 single point of a clean slab, for its band edges, in the DFT code (72 atoms): 8 s on one H100.", "r²SCAN+rVV10 single points for the adatom's vibrations in the DFT code, 2 runs (73 atoms): 21 to 41 s each on one H100.", "rev-vdW-DF2 relaxation of a clean slab, 2 runs (72 atoms): 37 to 147 s each on 16 vCPUs (AMD EPYC).", "rev-vdW-DF2 single point of a clean slab, with the search for lower states, in the DFT code (72 atoms): 95 s on 16 vCPUs (AMD EPYC).", "rev-vdW-DF2 states of a free atom in the DFT code (1 atoms): 53 s on 8 vCPUs (AMD EPYC).", "rev-vdW-DF2 points that settle a saddle, and its search for lower states, in the DFT code, 3 runs (73 atoms): 42 to 67 s each on one H100.", "rev-vdW-DF2 points that settle a minimum, and its search for lower states, in the DFT code (73 atoms): 53 s on one H100.", "PBEsol relaxation of a clean slab, 2 runs (72 atoms): 24 to 127 s each on 16 vCPUs (AMD EPYC).", "PBEsol single point of a clean slab, with the search for lower states, in the DFT code (72 atoms): 81 s on 16 vCPUs (AMD EPYC).", "PBEsol states of a free atom in the DFT code (1 atoms): 35 s on 8 vCPUs (AMD EPYC).", "PBEsol points that settle a saddle, and its search for lower states, in the DFT code, 3 runs (73 atoms): 29 to 55 s each on one H100.", "PBEsol points that settle a minimum, and its search for lower states, in the DFT code (73 atoms): 81 s on one H100.", "HSE06+D3(BJ) single point of a clean slab, with the search for lower states, in the DFT code (72 atoms): 41 s on one H200.", "HSE06+D3(BJ) states of a free atom in the DFT code (1 atoms): 298 s on 8 vCPUs (AMD EPYC 9755).", "HSE06+D3(BJ) single point of a clean slab, for its band edges, in the DFT code (72 atoms): 12 s on one H200.", "HSE06+D3(BJ) single points, with the search for lower states, in the DFT code (73 atoms): 211 s on one H100."]}